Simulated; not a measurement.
{"formula": "WMoNi2P4", "space_group": "P-6m2", "property": "Bader charges", "method": {"name": "r²SCAN, with Bader's analysis of the density", "program": "our DFT code", "known_error": "In our tests on over 100 crystals, our DFT code's and VASP's mean charges of an element differed by 0.01 e in the median, and by about 0.3 e at most, in perchlorates, where our DFT code's match a calculation with all the electrons."}, "notes": ["Sites are numbered by element in the order of the structure's list, and are given only where an element's atoms differ by 0.05 e or more.", "A Bader charge is not an oxidation state: in a salt it's usually smaller, and in an alloy it also counts how the atoms share the space.", "Our own script averages the atoms' charges, and gives any maximum of the density on a bond between two like atoms of a non-metal or metalloid to those atoms.", "Electrons between the atoms, as in an electride, count as an atom's unless the density has a maximum there.", "The values leave out spin–orbit coupling."], "structure": {"cell": {"a": 3.331, "c": 11.153}, "sites": [["W", "1a", 0, 0, 0], ["Mo", "1b", 0, 0, 0.5], ["Ni", "2g", 0, 0, 0.2505], ["P", "2h", "1/3", "2/3", 0.138], ["P", "2i", "2/3", "1/3", 0.3627]], "relaxed_in": "r²SCAN", "starting_structure": "a calculated one from the Open Quantum Materials Database"}, "values": {"mean_charges_e": {"W": 1.05, "Mo": 0.91, "Ni": 0.21, "P": -0.59}, "charges_of_unlike_sites_e": {"P1": -0.63, "P2": -0.55}, "mean_basin_volumes_Å3": {"W": 13.9, "Mo": 13.6, "Ni": 9.8, "P": 15.0}}, "ground_state": {"method": "r²SCAN", "program": "our DFT code", "energy_above_hull_meV_per_atom": 0, "magnetic_order": "none"}, "run_times": {"this_property": ["Our DFT code, r²SCAN single point with Bader charges (8 atoms, 1,125 k-points): 32 s on 4 vCPUs (AMD EPYC)."]}}